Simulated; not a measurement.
{"formula": "TlHgInCl4", "space_group": "C2/m", "property": "relaxed structure and formation energy", "method": {"name": "r²SCAN+rVV10", "program": "our DFT code"}, "notes": ["The values with spin–orbit coupling rest on a further run, with no atom moved. All the others leave it out. In our tests on six compounds, our DFT code and VASP differed by 0.01 eV per atom on average in the coupling's effect on the formation energy.", "The hull is built from a list of measured and predicted phases of these elements, in the same method. Most of those were relaxed by a learned potential and then loosely by DFT, which in a few left the potential's cell as it was.", "Without spin–orbit coupling, which lowers free atoms of Tl, Pb, Bi and Po, the cohesive energy is too high.", "A label such as Cl1 counts that element's sites, in the structure's order.", "Our list of phases has no other structure of this formula, so none was compared.", "Without spin–orbit coupling, the gap in r²SCAN+rVV10 of a halide of Tl or Pb is typically about 10% too narrow."], "values": {"formation_energy_eV_per_atom": -1.059, "energy_above_hull_meV_per_atom": 144, "cohesive_energy_eV_per_atom": 2.63, "band_gap_eV": 2.82, "gap_is_direct": false, "least_direct_gap_eV": 2.84, "density_g_per_cm3": 4.2, "volume_Å3_per_atom": 37.33, "magnetic_order": "none", "formation_energy_with_spin_orbit_eV_per_atom": -1.021, "band_gap_with_spin_orbit_eV": 2.74, "least_direct_gap_with_spin_orbit_eV": 2.76, "dimensions_of_bonding": 3, "is_polar": false, "nearest_neighbours_Å": {"In–Cl": 2.37, "Hg–Cl": 3.21, "Tl–Cl": 3.25}, "neighbours": {"Tl": "7 Cl at 3.25 to 3.43 Å and 1 Hg at 3.26 Å", "Hg": "3 Cl (1 at 3.21 and 2 at 3.41 Å), 1 Hg at 3.26 Å and 1 Tl at 3.26 Å [HgCl₃, with angles of 115 and 121°]", "In": "4 Cl (2 at 2.37 and 2 at 2.38 Å) [InCl₄ tetrahedron, angles 103 to 113°]", "Cl1": "1 In at 2.37 Å and 2 Tl at 3.25 and 3.43 Å", "Cl2": "1 In at 2.37 Å, 1 Hg at 3.21 Å and 1 Tl at 3.31 Å", "Cl3": "1 In at 2.38 Å, 2 Tl at 3.28 and 3.35 Å and 1 Hg at 3.41 Å"}, "lowest_mixture_of_other_formulas": [{"formula": "Tl3InCl6", "space_group": "P4_2/m", "share_of_atoms": 0.476, "formation_energy_eV_per_atom": -1.358, "structure_is_by_analogy": true}, {"formula": "InCl3", "space_group": "C2/m", "share_of_atoms": 0.381, "formation_energy_eV_per_atom": -1.461, "structure_is_by_analogy": true}, {"formula": "Hg", "share_of_atoms": 0.143}], "energy_above_that_mixture_meV_per_atom": 144}, "structure": {"cell": {"a": 14.739, "b": 9.457, "c": 8.453, "beta": 117.49}, "sites": [["Tl", "4i", 0.2037, 0, 0.2999], ["Hg", "4i", 0.4388, 0, 0.6189], ["In", "4i", 0.1825, 0, 0.7832], ["Cl", "4i", 0.043, 0, 0.8494], ["Cl", "4i", 0.3307, 0, 0.0637], ["Cl", "8j", 0.1745, 0.1967, 0.6023]], "relaxed_in": "r²SCAN+rVV10", "before_relaxation": {"source": "a calculated one from the Alexandria database", "space_group": "C2/m", "cell": {"a": 15.05, "b": 9.794, "c": 8.785, "beta": 115.79}, "sites": [["Tl", "4i", 0.2018, 0, 0.299], ["Hg", "4i", 0.4359, 0, 0.6205], ["In", "4i", 0.1875, 0, 0.7919], ["Cl", "4i", 0.0487, 0, 0.8567], ["Cl", "4i", 0.3271, 0, 0.0622], ["Cl", "8j", 0.1853, 0.1911, 0.6189]]}}, "notes_on_the_results": {"notes": ["DFT reaches this structure both by itself and after a learned potential has taken the relaxation's first steps. No distortion of lower symmetry was looked for, except any that an order of spins or orbitals brings, so the crystal may be unstable against one.", "Through its 7 Cl, Tl shares edges with 3 Tl, 1 Hg and 2 In, and corners with 3 Hg and 3 In. Through its 3 Cl, Hg shares an edge with 1 Tl, and corners with 3 Tl and 3 In. Through its 4 Cl, In shares edges with 2 Tl, and corners with 3 Tl and 3 Hg.", "The formation energy is relative to hcp Tl, solid Hg, fcc In and Cl₂ molecules.", "No moments survive from a start with parallel spins.", "The band gap is indirect, from a point near k = (0, 0.48, 0) to a point near k = (0, 0.67, 0). At their nearest, the two edges' k-points lie 0.13 Å⁻¹ apart. The least direct gap lies at a point near k = (0, 0.62, 0). Here k is in the reciprocal axes of the conventional cell."], "on_the_method": {"known_error": "On compounds with a large volume per atom in our tests, it missed measured formation enthalpies by 0.06 eV per atom and volumes by 1.7% on average. Its competing phases and elements may have used any of our builds. Put on one zero, their energies agreed within 0.13 meV per atom in nine of ten, but about one magnetic run in fifty ended in another state."}}, "run_times": {"relaxation_and_ground_state": ["The learned potential PET-MAD, first guess at the structure, which DFT may not use (14 atoms): 10 s on 4 vCPUs (AMD EPYC).", "Our DFT code, r²SCAN+rVV10 single point, 2 runs (14 atoms, 24 k-points, spin-polarised): 6 to 7 s each on 16 vCPUs (Intel Xeon).", "Our DFT code, r²SCAN+rVV10 single point (14 atoms, 16 k-points): 9 s on 4 vCPUs (Intel Xeon).", "Our DFT code, r²SCAN+rVV10 relaxation, 3 runs (14 atoms): from 7 s (12 k-points, 5 steps) to 15 s (80 k-points, 2 steps) on 16 vCPUs (Intel Xeon), summing to 37 s.", "Our DFT code, r²SCAN+rVV10 single point with band energies, 2 runs (14 atoms, 24 k-points): 9 s (bands at 19 k-points) and 14 s (bands at 67 k-points) on 16 vCPUs (Intel Xeon).", "Our DFT code, r²SCAN+rVV10+SOC single point with band energies (14 atoms, 16 k-points, bands at 13 k-points): 18 s on 16 vCPUs (Intel Xeon).", "Together these used 26 vCPU-minutes."]}}